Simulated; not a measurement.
{"formula": "Ca2Rh2Sn3", "space_group": "C2/m", "property": "relaxed structure and formation energy", "method": {"name": "r²SCAN", "program": "dft", "known_error": "On alloys and other crystals with few anions or none in our tests, it missed measured formation enthalpies by 0.05 eV per atom and volumes by 1.5% on average. Its competing phases and elements may have used any of our builds. Put on one zero, their energies agreed within 0.13 meV per atom in nine of ten, but about one magnetic run in fifty ended in another state."}, "notes": ["A learned potential took the relaxation's first steps, and DFT finished it. No distortion of lower symmetry was looked for, except any that an order of spins or orbitals brings, so the crystal may be unstable against one.", "The values with spin–orbit coupling rest on a further run, with no atom moved. All the others leave it out.", "The hull is built from a list of measured and predicted phases of these elements, in the same method. Most of those were relaxed by a learned potential and then loosely by DFT, which in a few left the potential's cell as it was.", "In our tests the cohesive energies of 22 transition metals missed by 0.4 eV per atom on average, and a compound carries its elements' errors in proportion.", "The states at the Fermi level are averaged over about 0.1 eV.", "A label such as Sn1 counts that element's sites, in the structure's order.", "The formation energy is relative to fcc Ca, fcc Rh and grey Sn.", "Our list of phases has no other structure of this formula, so none was compared.", "r²SCAN puts grey tin, the reference for Sn, about 0.1 eV per atom too far below white tin, the metal (against the real difference in Mehl et al., arXiv:2010.07168). So a metal's formation energy can be about 0.1 eV too high for each Sn atom, as our fit to measured intermetallics also finds, with a wide scatter. That changes its energy above the hull only where elemental Sn is a competing phase."], "values": {"formation_energy_eV_per_atom": -0.676, "energy_above_hull_meV_per_atom": 44, "cohesive_energy_eV_per_atom": 4.22, "band_gap_eV": 0.0, "states_at_fermi_level_per_eV_per_atom": 0.45, "unenhanced_sommerfeld_coefficient_mJ_per_K2_per_mol_of_atoms": 1.05, "density_g_per_cm3": 6.79, "volume_Å3_per_atom": 22.42, "magnetic_order": "none", "formation_energy_with_spin_orbit_eV_per_atom": -0.674, "band_gap_with_spin_orbit_eV": 0.0, "states_at_fermi_level_with_spin_orbit_per_eV_per_atom": 0.44, "dimensions_of_bonding": 3, "is_polar": false, "nearest_neighbours_Å": {"Rh–Sn": 2.68, "Ca–Rh": 2.94}, "neighbours": {"Ca": "4 Rh (1 at 2.94, 2 at 3.24 and 1 at 3.33 Å), 8 Sn at 3.25 to 3.51 Å and 2 Ca at 3.71 Å", "Rh": "5 Sn (2 at 2.68, 1 at 2.71 and 2 at 2.79 Å), 4 Ca (1 at 2.94, 2 at 3.24 and 1 at 3.33 Å) and 1 Rh at 3.17 Å", "Sn1": "4 Rh at 2.68 Å, 2 Sn at 3.08 Å and 6 Ca (2 at 3.40 and 4 at 3.47 Å) [distorted icosahedron]", "Sn2": "3 Rh (1 at 2.71 and 2 at 2.79 Å), 4 Sn (1 at 3.08, 2 at 3.13 and 1 at 3.24 Å) and 5 Ca (2 at 3.25, 1 at 3.50 and 2 at 3.51 Å)"}, "lowest_mixture_of_other_formulas": [{"formula": "CaRhSn2", "space_group": "Cmcm", "share_of_atoms": 0.571, "formation_energy_eV_per_atom": -0.697, "structure_is_from": "the Materials Project"}, {"formula": "CaRhSn", "space_group": "Pnma", "share_of_atoms": 0.429, "formation_energy_eV_per_atom": -0.751, "structure_is_from": "OQMD"}], "energy_above_that_mixture_meV_per_atom": 44}, "structure": {"cell": {"a": 10.709, "b": 4.316, "c": 7.527, "beta": 115.56}, "sites": [["Ca", "4i", 0.3516, 0, 0.2146], ["Rh", "4i", 0.3745, 0, 0.7874], ["Sn", "2a", 0, 0, 0], ["Sn", "4i", 0.134, 0, 0.4533]], "relaxed_in": "r²SCAN", "before_relaxation": {"source": "a calculated one from the Alexandria database", "space_group": "C2/m", "cell": {"a": 10.734, "b": 4.354, "c": 7.549, "beta": 115.15}, "sites": [["Ca", "4i", 0.3506, 0, 0.2129], ["Rh", "4i", 0.3739, 0, 0.788], ["Sn", "2a", 0, 0, 0], ["Sn", "4i", 0.133, 0, 0.4539]]}}, "notes_on_the_results": {"notes": ["The relaxed crystal is itself among the listed phases, one from Alexandria.", "No lower state came from starting with parallel or opposed spins."]}, "run_times": {"relaxation_and_ground_state": ["The learned potential PET-MAD, first guess at the structure, which DFT may not use (7 atoms): 10 s on 4 vCPUs (AMD EPYC).", "r²SCAN single point, 9 runs (7 atoms): from 8 s (192 k-points, light settings) to 21 s (192 k-points, spin-polarised, light settings) on 4 vCPUs (AMD EPYC), summing to 2.1 min.", "r²SCAN single point, 4 runs (14 atoms, spin-polarised, light settings): from 12 s (96 k-points) to 18 s (120 k-points) on 16 vCPUs (AMD EPYC), summing to 55 s.", "r²SCAN relaxation, 2 runs (7 atoms): 14 s (240 k-points, 6 steps) and 14 s (525 k-points, 5 steps) on 16 vCPUs (AMD EPYC).", "r²SCAN single point with band energies (7 atoms, 288 k-points, bands at 386 k-points): 11 s on 16 vCPUs (AMD EPYC).", "r²SCAN single point with density of states (7 atoms, 108 k-points, 864-point k-mesh for the density of states): 11 s on 16 vCPUs (AMD EPYC).", "r²SCAN+SOC single point with density of states (7 atoms, 108 k-points, 864-point k-mesh for the density of states): 29 s on 16 vCPUs (AMD EPYC).", "Together these used 45 vCPU-minutes."]}}